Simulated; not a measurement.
{"formula": "BiIn3S4", "space_group": "Cc", "property": "Seebeck coefficient against doping and temperature", "of": {"carriers": "holes"}, "method": {"name": "Boltzmann equation at a constant relaxation time, on HSE06's bands with spin–orbit coupling, as our own script fitted them to its levels and r²SCAN's", "program": "The DFT code and BoltzTraP2 26.3.1", "known_error": "In our tests on 16 doped crystals with gaps under 1 eV in r²SCAN, it missed 66 measured coefficients by 20 μV/K in the median, and nine in ten by under 70."}, "notes": ["BoltzTraP2 interpolated the bands from 215 k-points that symmetry leaves distinct, and misses further points near the edges by about 2 meV.", "Each mass is that of one parabolic band with as many holes and the same conductivity or Seebeck coefficient. Those are of the holes alone, and count the undoped crystal's own among them.", "The values without an axis are for grains of all orientations side by side. In so low a symmetry the axes are the conductivity's principal ones, which are found anew at each doping and temperature.", "While one sign of carrier conducts, the coefficient depends on how the relaxation time changes with energy, and not on its length. The second set of values has scattering in proportion to the density of states, which in doped crystals missed measurements by more, nearly always falling short, and sometimes had the wrong sign.", "The highest power factor is sought among the dopings of 10¹⁷ to 10²¹ per cm³ that give the coefficient the carriers' own sign, and leave the Fermi level within 0.5 eV of the gap.", "Doping only moves the Fermi level in the static crystal's bands, which is crude at 10²¹ per cm³. Phonon drag and polarons are left out, and whether the crystal can be so doped or so heated isn't calculated.", "The remaining notes are on the crystal's structure and ground state.", "With spin–orbit coupling a gap in r²SCAN+rVV10 is usually too narrow, so it needn't be nearer the real one than the gap without."], "caution": "Some of these results are doubtful; see the notes after them.", "values": {"net_doping_per_cm3": [1e+18, 1e+19, 1e+20, 1e+21], "seebeck_coefficient_microvolt_per_K": {"300 K": [541, 347, 181, 65], "600 K": [663, 465, 273, 95], "900 K": [480, 508, 314, 121]}, "seebeck_coefficient_with_scattering_by_density_of_states_microvolt_per_K": {"300 K": [435, 241, 74, 8], "600 K": [562, 366, 176, 32], "900 K": [-402, 395, 239, 66]}, "seebeck_coefficient_by_axis_microvolt_per_K": {"best conducting": {"300 K": [536, 343, 180, 66], "600 K": [664, 466, 274, 92], "900 K": [515, 506, 311, 115]}, "second": {"300 K": [554, 358, 185, 74], "600 K": [667, 469, 276, 104], "900 K": [444, 512, 319, 129]}, "third": {"300 K": [537, 343, 178, 53], "600 K": [656, 459, 266, 91], "900 K": [459, 506, 313, 125]}}, "conductivity_over_relaxation_time_1e18_per_ohm_m_s": {"300 K": [0.019, 0.18, 1.6, 9.3], "600 K": [0.011, 0.11, 1.0, 7.0], "900 K": [0.0087, 0.073, 0.71, 5.3]}, "conductivity_over_relaxation_time_by_axis_1e18_per_ohm_m_s": {"best conducting": {"300 K": [0.027, 0.27, 2.2, 14], "600 K": [0.016, 0.15, 1.5, 10], "900 K": [0.012, 0.1, 1.0, 7.6]}, "second": {"300 K": [0.016, 0.15, 1.3, 7.8], "600 K": [0.0095, 0.094, 0.89, 6.2], "900 K": [0.0081, 0.065, 0.63, 4.9]}, "third": {"300 K": [0.014, 0.13, 1.1, 6.1], "600 K": [0.0075, 0.075, 0.7, 4.6], "900 K": [0.006, 0.05, 0.48, 3.5]}}, "undoped_seebeck_coefficient_microvolt_per_K": {"600 K": -715, "900 K": -528}, "undoped_seebeck_coefficient_with_scattering_by_density_of_states_microvolt_per_K": {"600 K": -889, "900 K": -590}, "undoped_seebeck_coefficient_by_axis_microvolt_per_K": {"best conducting": {"600 K": -755, "900 K": -550}, "second": {"600 K": -629, "900 K": -477}, "third": {"600 K": -734, "900 K": -540}}, "undoped_conductivity_over_relaxation_time_1e18_per_ohm_m_s": {"600 K": 0.0002, "900 K": 0.011}, "undoped_conductivity_over_relaxation_time_by_axis_1e18_per_ohm_m_s": {"best conducting": {"600 K": 0.00028, "900 K": 0.016}, "second": {"600 K": 0.00016, "900 K": 0.0091}, "third": {"600 K": 0.00015, "900 K": 0.0082}}, "undoped_carriers_of_each_sign_per_cm3": {"600 K": 2000000000000000.0, "900 K": 1.3e+17}, "fermi_level_below_the_valence_band_top_eV": {"300 K": [-0.09, -0.03, 0.04, 0.15], "600 K": [-0.27, -0.15, -0.03, 0.12], "900 K": [-0.48, -0.3, -0.12, 0.09]}, "conductivity_mass_in_electron_masses": {"300 K": [1.5, 1.5, 1.8, 3.0], "600 K": [2.6, 2.6, 2.8, 4.0], "900 K": [3.8, 3.9, 4.0, 5.3]}, "seebeck_mass_in_electron_masses": {"300 K": [1.4, 1.5, 1.8, 2.2], "600 K": [1.9, 1.9, 1.9, 1.7], "900 K": [1.8, 1.8, 1.8, 1.5]}, "highest_power_factor_over_relaxation_time_1e10_W_per_m_K2_s": {"300 K": 5.9, "600 K": 9.6, "900 K": 10}, "doping_at_that_power_factor_per_cm3": {"300 K": 3e+20, "600 K": 3e+20, "900 K": 4e+20}, "seebeck_coefficient_at_that_power_factor_microvolt_per_K": {"300 K": 121, "600 K": 180, "900 K": 192}, "gap_of_these_bands_eV": 1.05}, "structure": {"cell": {"a": 13.401, "b": 7.148, "c": 8.696, "beta": 102.54}, "sites": [["Bi", "4a", 0, 0.0901, 0], ["In", "4a", 0.0297, 0.3911, 0.7802], ["In", "4a", 0.278, 0.0822, 0.6333], ["In", "4a", 0.3022, 0.3843, 0.287], ["S", "4a", 0.1734, 0.3974, 0.6315], ["S", "4a", 0.1995, 0.0974, 0.3321], ["S", "4a", 0.3701, 0.2204, 0.0705], ["S", "4a", 0.453, 0.2276, 0.7365]], "relaxed_in": "r²SCAN+rVV10", "starting_structure": "a calculated one from the Alexandria database"}, "ground_state": {"method": "r²SCAN+rVV10", "program": "dft", "energy_above_hull_meV_per_atom": 118, "magnetic_order": "none"}, "notes_on_the_results": {"notes": ["The bands are r²SCAN's, corrected by a fit to HSE06's own levels at 36 k-points. Near the edges the fit misses a point that is left out of it by about 3 meV, on average.", "The bands have a gap of 1.05 eV, against a gap of 0.78 eV in r²SCAN with spin–orbit coupling.", "Within 0.3 eV of their top, the valence bands have maxima at a point near k = (0.02, 0.08, 0) (2 valleys, in one spin–orbit branch) and at a point near k = (0.45, 0.28, 0.12) (4 valleys, in one spin–orbit branch, 0.14 eV lower). Here k is in the reciprocal axes of the conventional cell. Valleys with a barrier of under 15 meV between them count as one. Where the coupling parts the spins, a valley that is named for a point may lie beside it.", "The undoped crystal's own electrons and holes change the coefficient by 10 μV/K or more up to 10¹⁸ per cm³ at 900 K, and the second set's often at heavier doping and lower temperature too. Those values hang on the gap, and on giving electrons and holes the same relaxation time.", "The undoped values hang on the gap, and the coefficient above all on the assumption that electrons and holes have the same relaxation time. At 600 K they hold only for a perfect crystal, since a real one's defects can outnumber so few carriers. At 600 K the coefficient can be tens of μV/K off, since the sums count no state over 18 kT from the Fermi level. At 300 K the gap is too wide for the sums to give them.", "The remaining notes are on the crystal's structure and ground state.", "Spin–orbit coupling narrows the gap in r²SCAN+rVV10 little, if at all. In our tests on such compounds of Pb, Bi or Po, that gap was typically 20 to 30% narrower than HSE06's, which may itself be too wide."]}, "run_times": {"this_property": ["r²SCAN single point, 2 runs (16 atoms): 21 s (30 k-points) and 37 s (120 k-points) on 4 vCPUs (Intel Xeon).", "r²SCAN single point with band energies, 2 runs (16 atoms, 72 k-points): 43 s (bands at 105 k-points) and 47 s (bands at 22 k-points) on 4 vCPUs.", "r²SCAN+SOC single point with band energies, 7 runs (16 atoms, 48 k-points): from 28 s (bands at 12 k-points) to 1.7 min (bands at 63 k-points) on 16 vCPUs (AMD EPYC), summing to 7.0 min.", "Gaussian-process model of a hybrid's correction to the bands, 3 runs: 1 to 2 s each on 4 vCPUs (AMD EPYC), summing to 4 s.", "HSE06+SOC single point with band energies, 3 runs (16 atoms, 15 k-points, light settings): from 2.3 min (bands at 12 k-points) to 2.4 min (bands at 9 k-points) on 32 vCPUs (AMD EPYC), summing to 7.1 min.", "BoltzTraP2, band interpolation and Boltzmann transport (16 atoms, 12 bands, 215 irreducible k-points): 13 s on 4 vCPUs (AMD EPYC).", "BoltzTraP2, band interpolation and search for valleys (16 atoms, 12 bands, 215 irreducible k-points): 8 s on 4 vCPUs (AMD EPYC).", "Together these used 5.8 vCPU-hours."]}}